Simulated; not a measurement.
{"formula": "CaLa2Ga3", "space_group": "P4/mmm", "property": "relaxed structure and formation energy", "method": {"name": "r²SCAN", "program": "dft", "known_error": "On alloys and other crystals with few anions or none in our tests, it missed measured formation enthalpies by 0.05 eV per atom and volumes by 1.5% on average. Its competing phases and elements may have used any of our builds. Put on one zero, their energies agreed within 0.13 meV per atom in nine of ten, but about one magnetic run in fifty ended in another state."}, "notes": ["A learned potential took the relaxation's first steps, and DFT finished it. No distortion of lower symmetry was looked for, except any that an order of spins or orbitals brings, so the crystal may be unstable against one.", "The hull is built from a list of measured and predicted phases of these elements, in the same method. Most of those were relaxed by a learned potential and then loosely by DFT, which in a few left the potential's cell as it was.", "The states at the Fermi level are averaged over about 0.1 eV.", "A label such as Ga1 counts that element's sites, in the structure's order.", "The formation energy is relative to fcc Ca, double hcp La and α-Ga.", "Our list of phases has no other structure of this formula, so none was compared."], "structure": {"cell": {"a": 3.692, "c": 11.455}, "sites": [["Ca", "1a", 0, 0, 0], ["La", "2g", 0, 0, 0.3264], ["Ga", "1d", 0.5, 0.5, 0.5], ["Ga", "2h", 0.5, 0.5, 0.153]], "relaxed_in": "r²SCAN", "before_relaxation": {"source": "a calculated one from the Alexandria database", "space_group": "P4/mmm", "cell": {"a": 3.683, "c": 11.572}, "sites": [["Ca", "1a", 0, 0, 0], ["La", "2g", 0, 0, 0.3278], ["Ga", "1d", 0.5, 0.5, 0.5], ["Ga", "2h", 0.5, 0.5, 0.1544]]}}, "values": {"formation_energy_eV_per_atom": -0.565, "energy_above_hull_meV_per_atom": 103, "cohesive_energy_eV_per_atom": 3.64, "band_gap_eV": 0.0, "states_at_fermi_level_per_eV_per_atom": 0.78, "unenhanced_sommerfeld_coefficient_mJ_per_K2_per_mol_of_atoms": 1.83, "density_g_per_cm3": 5.61, "volume_Å3_per_atom": 26.02, "magnetic_order": "none", "dimensions_of_bonding": 3, "is_polar": false, "nearest_neighbours_Å": {"Ca–Ga": 3.14, "La–Ga": 3.28}, "neighbours": {"Ca": "8 Ga at 3.14 Å, 4 Ca at 3.69 Å and 2 La at 3.74 Å", "La": "8 Ga at 3.28 Å, 5 La (4 at 3.69 and 1 at 3.98 Å) and 1 Ca at 3.74 Å", "Ga1": "8 La at 3.28 Å", "Ga2": "4 Ca at 3.14 Å and 4 La at 3.28 Å"}, "shortest_distances_of_other_pairs_Å": {"Ga–Ga": 3.5}, "lowest_mixture_of_other_formulas": [{"formula": "LaGa2", "space_group": "P6/mmm", "share_of_atoms": 0.5, "formation_energy_eV_per_atom": -0.819, "structure_is_from": "the Materials Project"}, {"formula": "CaLaGa", "space_group": "P6_3/mmc", "share_of_atoms": 0.5, "formation_energy_eV_per_atom": -0.516, "structure_is_from": "Alexandria"}], "energy_above_that_mixture_meV_per_atom": 103}, "notes_on_the_results": {"notes": ["No lower state came from starting with parallel or opposed spins."]}, "run_times": {"relaxation_and_ground_state": ["The learned potential PET-MAD, first guess at the structure, which DFT may not use (6 atoms): 15 s on 4 vCPUs (AMD EPYC).", "r²SCAN single point, 16 runs: from 6 s (6 atoms, 200 k-points, light settings) to 20 s (12 atoms, 98 k-points, spin-polarised, light settings) on 4 vCPUs (AMD EPYC), summing to 3.5 min.", "r²SCAN single point, 2 runs (12 atoms, 128 k-points, spin-polarised, light settings): 11 to 13 s each on 16 vCPUs (AMD EPYC).", "r²SCAN relaxation (6 atoms, 256 k-points, 5 steps): 18 s on 4 vCPUs (AMD EPYC).", "r²SCAN single point with band energies (6 atoms, 288 k-points, bands at 149 k-points): 22 s on 4 vCPUs (AMD EPYC).", "Together these used 24 vCPU-minutes."]}}